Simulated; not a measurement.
{"formula": "Pd2InSn2", "space_group": "Pmmn", "property": "plasma frequency and Fermi velocity", "method": {"name": "r²SCAN", "program": "The DFT code and BoltzTraP2 26.3.1", "known_error": "In our tests on 28 metals, its plasma frequencies missed the measured ones by 13% in the median and were mostly too high, most of all in the magnets Fe and FeSn, at 1.7 and 2.6 times the measured."}, "notes": ["BoltzTraP2 interpolated the bands from 1200 irreducible k-points. The sums over the Fermi surface are at 300 K, without spin–orbit coupling. The plasma frequency is Drude's, unscreened. All electrons are taken to have one mean free path λ, which isn't calculated. Correlations that make electrons heavier are left out."], "values": {"plasma_frequency_eV": 5.47, "rms_fermi_velocity_1e5_m_per_s": 8.72, "resistivity_times_mean_free_path_1e-16_ohm_m2": 15.0, "lowest_plasma_frequency_eV": 4.22, "highest_plasma_frequency_eV": 5.99, "resistivity_times_mean_free_path_along_best_axis_1e-16_ohm_m2": 12.7, "resistivity_times_mean_free_path_along_worst_axis_1e-16_ohm_m2": 22.9}, "structure": {"origin_choice": 2, "cell": {"a": 4.614, "b": 4.656, "c": 9.604}, "sites": [["Pd", "2a", 0.25, 0.25, 0.0029], ["Pd", "2a", 0.25, 0.25, 0.6623], ["In", "2b", 0.25, 0.75, 0.8262], ["Sn", "2b", 0.25, 0.75, 0.17], ["Sn", "2b", 0.25, 0.75, 0.5029]], "relaxed_in": "r²SCAN", "starting_structure": "a calculated one from the Alexandria database"}, "ground_state": {"method": "r²SCAN", "program": "dft", "energy_above_hull_meV_per_atom": 62, "magnetic_order": "none"}, "notes_on_the_results": {"notes": ["The plasma frequency is 5.99 eV along b, 5.99 along a and 4.22 along c, with a root mean square of 5.47. On their own k-mesh, these sums have 0.31 states per eV and atom at the Fermi level.", "The resistivity times λ is 12.7 × 10⁻¹⁶ Ω m² along b, 12.8 along a and 22.9 along c, with a harmonic mean of 15.0."]}, "run_times": {"this_property": ["r²SCAN single point with band energies, 7 runs (10 atoms, 216 k-points): from 8 s (bands at 80 k-points) to 34 s (bands at 320 k-points) on 16 vCPUs (AMD EPYC), summing to 2.4 min.", "BoltzTraP2, band interpolation and Boltzmann transport, 4 runs (10 atoms, 6 bands): from 8 s (80 irreducible k-points) to 15 s (448 irreducible k-points) on 4 vCPUs (AMD EPYC), summing to 48 s.", "Together these used 41 vCPU-minutes."]}}